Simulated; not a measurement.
{"formula": "C7H5FN3S4", "space_group": "P-42_1m", "property": "magnetic ground state among collinear orders", "method": {"name": "r²SCAN+rVV10", "program": "dft", "known_error": "On insulators without a U in our tests, it told rightly whether a magnet has a net moment or is an antiferromagnet in 124 of 135, missed measured ordered moments by 0.4 μB on average, and gave an order to 9 of 22 that really have none. Its competing phases and elements may have used any of our builds. Put on one zero, their energies agreed within 0.13 meV per atom in nine of ten, but about one magnetic run in fifty ended in another state."}, "notes": ["The moments are spins alone, and a site's is that within a sphere whose radius is about 0.4 of its atom's shortest bond.", "A label such as C3 counts that element's sites, in the structure's order."], "caution": "Some of these results are doubtful; see the notes after them.", "structure": {"cell": {"a": 15.644, "c": 3.964}, "sites": [["C", "4e", 0.1274, 0.6274, 0.023], ["C", "4e", 0.1865, 0.6865, 0.8279], ["C", "4e", 0.346, 0.846, 0.4259], ["C", "8f", 0.126, 0.2652, 0.6607], ["C", "8f", 0.1808, 0.2104, 0.8526], ["H", "4e", 0.0899, 0.5899, 0.8439], ["H", "8f", 0.083, 0.6637, 0.1797], ["H", "8f", 0.1492, 0.7298, 0.6708], ["N", "4e", 0.2408, 0.7408, 0.0411], ["N", "8f", 0.1321, 0.8422, 0.0767], ["S", "8f", 0.0295, 0.2208, 0.543], ["S", "8f", 0.0645, 0.1021, 0.7715], ["F", "4e", 0.3972, 0.8972, 0.6082]], "relaxed_in": "r²SCAN+rVV10", "starting_structure": "a measured one from the Crystallography Open Database"}, "values": {"magnetic_order": "ferromagnetic", "kind_of_order_is_decided_in_this_method": false, "net_moment_μB_per_formula_unit": 1.0, "magnetisation_T": 0.048, "site_moments_μB": {"C3": -0.04, "C4": 0.08, "N2": 0.07, "S1": 0.05}, "list_of_orders": [{"order": "parallel spins", "energy_meV_per_magnetic_atom": 0}, {"order": "no moments", "energy_meV_per_magnetic_atom": 19.3}]}, "ground_state": {"method": "r²SCAN+rVV10", "program": "dft", "energy_above_hull_meV_per_atom": 313}, "notes_on_the_results": {"notes": ["By their coarse meshes of k-points, the list's energies can be several meV off.", "Its volume ends 6% smaller than in the measured structure from which it began. The calculation leaves out thermal and zero-point expansion.", "The magnetic order is undecided, since a rougher run with opposed spins, which are slight within the atomic spheres, ended near or below parallel spins and wasn't followed up. The values are for the lowest of the other states.", "No state is clearly lower than this one, of those found from ten collinear starts. The list's distances and energies, per magnetic atom, are from rougher runs with fewer k-points, on the structure relaxed from parallel spins. With the two compared states relaxed and with the full k-points, the best other state lies 17.4 meV per magnetic atom higher. In the list, the state at +19.3 is a metal. One rougher run, whose opposed spins are slight within the atomic spheres, ended 0.1 meV per magnetic atom above parallel spins, and isn't counted among the other states. So parallel spins may lead by less or not at all. The atoms that count as magnetic here are 2/7 of the C, 2/3 of the N and half of the S.", "In r²SCAN+rVV10, a gap as narrow as this crystal's is often half the real one, or less."]}}